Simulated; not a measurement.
{"reaction": "Hf(OEt)4 + H2S → Hf(OEt)3(SH) + EtOH", "what": "Exchange of OEt in tetraethoxohafnium with H2S, in the gas", "ligands": {"OEt": "ethoxo", "SH": "sulfanyl"}, "about": "Each species is calculated as one uncharged molecule in vacuum, in its lowest form found, whatever its form in a real solid, liquid or vapour. Molecules are chosen to fill series, and some have never been made.", "series": ["Exchange of OEt in M(OEt)4 with H2S, in the gas", "Exchange of X in HfX4 with H2S, in the gas", "Exchange of OEt in Hf(OEt)4 with a co-reactant, in the gas"], "method": {"program": "The DFT code, in Gaussian basis sets, with all electrons and scalar relativity (X2C).", "structures": "Shapes, conformers and spins were searched with the learned potential OrbMol-v2. The lowest few of each spin were then relaxed in PBE0-D3(BJ), which also gave the harmonic vibrations. That used x2c-TZVPPall on C and H, and the energies' basis on other atoms.", "energies": "Single points on those structures, each with a search for lower electronic states, in x2c-TZVPPall (quadruple zeta from K on) with added diffuse functions, and with no counterpoise correction. Open shells are unrestricted, and so is a singlet where that lowers it. Each species has the spin that is lowest in ωB97M-V, which is the main method. ωB97M(2) is a double hybrid.", "CCSD(T)": "On restricted Hartree–Fock orbitals, in x2c-TZVPPall, plus MP2's change on going to x2c-QZVPPall with added diffuse functions. Hf to Hg instead have cc-pwCVTZ-PP and cc-pwCVQZ-PP, with core potentials. The valence is correlated, with any shells just under it, and the rest is frozen. It isn't extrapolated to a complete basis.", "thermal_terms": "An ideal gas at 1 bar, of rigid rotors with PBE0-D3(BJ)'s unscaled harmonic vibrations. The entropy of modes under about 100 cm⁻¹ is damped by Grimme's formula. Only one conformer counts, so entropies and free energies of floppy molecules are rough. All the methods share these terms, and the spin–orbit shift.", "charges_and_bond_orders": "Intrinsic charges and spin populations come from the DFT code's own form of intrinsic atomic orbitals, and bond orders are Wiberg–Mayer indices in similar orbitals.", "spin_orbit_coupling": "Its shift is that of self-consistent two-component PBE0, in a triple-zeta basis with spin–orbit core potentials on heavy atoms. A light degenerate radical has its first-order lowering instead, and a free F, Cl or Br atom has its hydride's shift plus that lowering (an atom's from the DFT code's built-in PBE atom)."}, "check_against_measurements": "This reaction counts as unchecked, as the check had too few cases like it. On 30 measured exchange enthalpies (nearly all the mean, per ligand, of replacing all of a centre's halides, methyls or hydrides with HF or water), ωB97M-V is off by a mean of 5 kJ/mol (11%), and passes the marks that were set beforehand.", "check_of_the_search": "Of 139 random reactions that were searched again, with 2.5 times the effort and other random starts, 0 of 263 species and 2 of 32 saddles came out over 4 kJ/mol lower. The largest fall in a barrier was 41 kJ/mol (13%). The reaction enthalpies moved by a mean of 0.1 kJ/mol (0.04%). That leaves out 1 whose repeat hadn't ended.", "products_less_reactants": {"enthalpy_at_298_K_kJ_per_mol": {"ωB97M-V": 34.1, "PBE0-D3(BJ)": 27.1, "r²SCAN-D4": 31.9, "ωB97M(2)": 33.2, "CCSD(T)": 39.4}, "agreement": "The 5 values agree on its sign. They span 12 kJ/mol, or 36% of ωB97M-V's.", "its_parts_kJ_per_mol": {"ωB97M-V electronic energy": 26.0, "spin–orbit shift": -0.3, "PBE0-D3(BJ) zero-point energy": 11.2, "heating to 298 K": -2.8}, "PBE0-D3(BJ)_entropy_at_298_K_J_per_mol_K": 7, "ωB97M-V_Gibbs_energy_at_1_bar_kJ_per_mol": {"298 K": 32, "500 K": 28, "700 K": 24}, "D3(BJ)_dispersion's_part_of_PBE0's_value_kJ_per_mol": 0.7}, "barrier": {"path": "One step, in the reactant's spin, in which one molecule of the co-reactant binds to the centre, and passes a hydrogen to the leaving ligand's donor atom. No other mechanism was searched, and one may be faster. Any complex of the two reactants isn't calculated here. Where a Lewis acid meets a base such as NH3 or H2O, the barrier from their complex can be higher by 100 kJ/mol or more.", "search": "It's the lowest found in 48 tries with the learned potential OrbMol-v2, refined in PBE0-D3(BJ). Only the potential's own saddle, which lies close by, was followed downhill to both sides.", "check_against_measurements": "This kind of step is unchecked, as the check had no such case. A check on 9 measured activation energies (of β-hydride elimination from alkyls of B, Al and Ga, and of the decay of SiH4, Si2H6 and GeH4) missed its marks, as only 5 gave a saddle in PBE0. With ωB97M-V added for such saddles, 9 of the same cases give one, and ωB97M-V is off by a mean of 10 kJ/mol (6.3%), and most on Si2H6, whose saddle lies under its products. Its changes between like molecules are 83% off, and too few are clear for a verdict.", "notes": ["In enthalpy the saddle lies below the separate products, so parting those takes more than this barrier."], "from_the_separate_reactants_to_the_saddle_without_tunnelling": {"enthalpy_at_298_K_kJ_per_mol": {"ωB97M-V": 10.2, "PBE0-D3(BJ)": -1.3, "r²SCAN-D4": -4.4, "ωB97M(2)": 9.7, "CCSD(T)": 12.9}, "agreement": "The 5 values disagree on its sign. They span 17 kJ/mol, or 168% of ωB97M-V's.", "its_parts_kJ_per_mol": {"ωB97M-V electronic energy": 13.8, "spin–orbit shift": 0.0, "PBE0-D3(BJ) zero-point energy": 1.0, "heating to 298 K": -4.5}, "PBE0-D3(BJ)_entropy_at_298_K_J_per_mol_K": -179, "ωB97M-V_Gibbs_energy_at_1_bar_kJ_per_mol": {"298 K": 64, "500 K": 100, "700 K": 135}, "D3(BJ)_dispersion's_part_of_PBE0's_value_kJ_per_mol": -21.1}, "saddle_in_PBE0-D3(BJ)": {"imaginary_wavenumber_cm⁻¹": 788, "breaking": [{"bond": "S–H", "length_Å": 1.562, "order": 0.57}, {"bond": "Hf–O", "length_Å": 2.075, "order": 0.58}], "forming": [{"bond": "O–H", "length_Å": 1.29, "order": 0.33}, {"bond": "Hf–S", "length_Å": 2.899, "order": 0.3}], "moving_hydrogen's_intrinsic_charge_e": 0.24, "centre's_intrinsic_charge_e": 1.53, "atoms_Å": "Hf 0.000 0.000 0.000; C -2.427 0.076 -3.122; C -2.025 1.248 -2.253; O -1.274 0.842 -1.156; H -3.004 0.415 -3.986; H -1.542 -0.452 -3.484; H -3.041 -0.629 -2.558; H -1.442 1.967 -2.843; H -2.918 1.778 -1.900; C 1.661 -3.227 -1.739; C 2.161 -1.805 -1.620; O 1.147 -0.949 -1.194; H 0.831 -3.284 -2.446; H 1.315 -3.593 -0.770; H 2.458 -3.887 -2.089; H 2.536 -1.454 -2.589; H 2.996 -1.760 -0.911; C 3.204 1.696 1.171; C 1.830 2.065 1.686; O 0.820 1.451 0.951; H 3.357 0.617 1.238; H 3.314 1.995 0.127; H 3.982 2.192 1.755; H 1.689 3.152 1.643; H 1.738 1.774 2.741; C -2.643 -2.917 -0.132; C -2.691 -1.686 0.743; O -1.399 -1.172 0.988; H -2.192 -2.685 -1.099; H -2.053 -3.706 0.339; H -3.650 -3.302 -0.307; H -3.286 -0.900 0.268; H -3.158 -1.916 1.706; S 1.066 -1.772 2.032; H -0.454 -1.720 1.675; H 0.943 -0.910 3.053"}}, "rates": {"method": "Transition-state theory for this one path, with no tunnelling or recrossing, for a free precursor molecule in 100 Pa of the co-reactant. It's capped where the step or its reverse would outrun the collisions of hard spheres 5 Å across. Where the two bind by over about 90 kJ/mol, most of the precursor can be held as their complex, and reacts more slowly than this. It's the forward rate alone, in the high-pressure limit, so a small molecule at a reactor's pressure can be far slower, and a surface far faster. The rates aren't checked against measurements, and an error of 10 kJ/mol changes one 8-fold at 300 °C. The methods share their entropies, whose error can be tenfold too, and isn't in the spread.", "200 °C": {"log10_of_the_rate_per_s": {"ωB97M-V": -0.5, "PBE0-D3(BJ)": 0.8, "r²SCAN-D4": 1.1, "ωB97M(2)": -0.5, "CCSD(T)": -0.8}, "spread_across_methods_in_powers_of_ten": 1.9, "in_ωB97M-V": {"set_by": "the saddle", "ΔH_kJ_per_mol": 11, "log10_of_the_prefactor_of_exp(−ΔH/RT)_per_s": 0.7}}, "300 °C": {"log10_of_the_rate_per_s": {"ωB97M-V": -0.2, "PBE0-D3(BJ)": 0.8, "r²SCAN-D4": 1.1, "ωB97M(2)": -0.2, "CCSD(T)": -0.5}, "spread_across_methods_in_powers_of_ten": 1.6, "in_ωB97M-V": {"set_by": "the saddle", "ΔH_kJ_per_mol": 12, "log10_of_the_prefactor_of_exp(−ΔH/RT)_per_s": 0.9}}, "400 °C": {"log10_of_the_rate_per_s": {"ωB97M-V": 0.0, "PBE0-D3(BJ)": 0.9, "r²SCAN-D4": 1.1, "ωB97M(2)": 0.0, "CCSD(T)": -0.2}, "spread_across_methods_in_powers_of_ten": 1.3, "in_ωB97M-V": {"set_by": "the saddle", "ΔH_kJ_per_mol": 13, "log10_of_the_prefactor_of_exp(−ΔH/RT)_per_s": 1.0}}}, "species": [{"species": "Hf(OEt)4", "name": "tetraethoxohafnium", "formula": "C8H20HfO4", "spin": "singlet", "starts_relaxed": {"by the learned potential": 48, "by DFT, until clearly higher": 2}, "in_PBE0-D3(BJ)": {"bonds_to_the_centre": [{"ligand": "OEt", "count": 4, "distances_Å": {"Hf–O": 1.918}, "bond_order": 0.96, "relaxed_force_constant_N_per_m": 390, "ligand's_intrinsic_charge_e": -0.39}], "angles_degrees": {"O–Hf–O": [109, 110]}, "centre's_charge_e": {"intrinsic": 1.56, "Bader": 2.69}, "dipole_moment_D": 0.65, "highest_filled_level_eV": -7.37, "orbital_gap_eV": 7.11, "zero_point_energy_kJ_per_mol": 733.5, "entropy_at_298_K_J_per_mol_K": 653, "strongest_harmonic_infrared_bands_[cm⁻¹,km/mol]": [[521, 207], [1215, 2124], [3004, 382], [3033, 121], [3126, 269]], "atoms_Å": "Hf 0.000 0.000 0.000; C -1.592 0.809 -3.578; C -1.672 1.643 -2.317; O -0.998 1.045 -1.262; H -2.123 1.297 -4.398; H -0.552 0.665 -3.876; H -2.039 -0.174 -3.415; H -1.247 2.638 -2.501; H -2.722 1.793 -2.036; C 1.646 -3.478 -1.186; C 2.029 -2.066 -1.576; O 1.221 -1.126 -0.950; H 0.610 -3.685 -1.463; H 1.745 -3.617 -0.108; H 2.289 -4.204 -1.688; H 1.947 -1.945 -2.663; H 3.076 -1.877 -1.311; C 3.226 1.381 1.994; C 1.811 1.920 1.984; O 0.979 1.159 1.174; H 3.242 0.357 2.372; H 3.642 1.380 0.985; H 3.867 1.994 2.631; H 1.811 2.958 1.629; H 1.410 1.932 3.005; C -2.033 -3.347 0.915; C -2.047 -2.011 1.628; O -1.197 -1.097 1.020; H -2.358 -3.231 -0.121; H -1.026 -3.769 0.912; H -2.702 -4.054 1.409; H -3.066 -1.606 1.639; H -1.745 -2.145 2.674"}}, {"species": "H2S", "name": "hydrogen sulfide", "formula": "H2S", "smiles": "S", "spin": "singlet"}, {"species": "Hf(OEt)3(SH)", "name": "triethoxo(sulfanyl)hafnium", "formula": "C6H16HfO3S", "spin": "singlet", "starts_relaxed": {"by the learned potential": 48, "by DFT, until clearly higher": 3}, "in_PBE0-D3(BJ)": {"bonds_to_the_centre": [{"ligand": "OEt", "count": 3, "distances_Å": {"Hf–O": 1.904}, "bond_order": 1.01, "relaxed_force_constant_N_per_m": 407, "ligand's_intrinsic_charge_e": -0.35}, {"ligand": "SH", "count": 1, "distances_Å": {"Hf–S": 2.472}, "bond_order": 0.92, "relaxed_force_constant_N_per_m": 175, "ligand's_intrinsic_charge_e": -0.41}], "angles_degrees": {"O–Hf–O": [109, 111, 112], "O–Hf–S": [105, 110]}, "centre's_charge_e": {"intrinsic": 1.45, "Bader": 2.57}, "dipole_moment_D": 3.64, "highest_filled_level_eV": -6.8, "orbital_gap_eV": 6.41, "zero_point_energy_kJ_per_mol": 574.1, "entropy_at_298_K_J_per_mol_K": 596, "strongest_harmonic_infrared_bands_[cm⁻¹,km/mol]": [[1206, 1293], [1257, 253], [3017, 235], [3049, 112], [3129, 184]], "atoms_Å": "Hf 0.000 0.000 0.000; C 0.677 1.490 -3.619; C -0.141 2.113 -2.510; O -0.158 1.311 -1.372; H 0.673 2.130 -4.504; H 1.712 1.349 -3.302; H 0.267 0.516 -3.897; H -1.172 2.271 -2.845; H 0.267 3.096 -2.247; C 3.119 0.459 2.487; C 1.810 1.216 2.462; O 0.967 0.749 1.458; H 3.648 0.573 1.538; H 3.763 0.834 3.285; H 2.945 -0.605 2.656; H 1.299 1.114 3.426; H 1.996 2.286 2.306; C 2.828 -2.809 -0.127; C 1.661 -2.617 -1.068; O 0.832 -1.576 -0.652; H 2.475 -3.040 0.880; H 3.437 -1.904 -0.077; H 3.461 -3.631 -0.467; H 1.065 -3.535 -1.124; H 2.021 -2.403 -2.081; S -2.239 -0.728 0.754; H -2.581 0.508 1.159"}}, {"species": "EtOH", "name": "ethanol", "formula": "C2H6O", "smiles": "CCO", "spin": "singlet"}], "run_times": ["search over shapes, conformers and spins, with the learned potential OrbMol-v2, 4 runs (3 to 33 atoms): 17 to 342 s each on 4 vCPUs (AMD EPYC).", "PBE0-D3(BJ) relaxations and vibrations, in the DFT code, 2 runs (27 to 33 atoms): 409 to 860 s each on 16 vCPUs (AMD EPYC).", "single points in four functionals, with PBE0's charges and bond orders, in the DFT code, 3 runs (27 to 36 atoms): 120 to 298 s each on 16 vCPUs (AMD EPYC).", "PBE0-D3(BJ) relaxations and vibrations, in the DFT code, 2 runs (3 to 9 atoms): 8 to 13 s each on 4 vCPUs (AMD EPYC).", "single points in four functionals, with PBE0's charges and bond orders, in the DFT code, 2 runs (3 to 9 atoms): 10 to 28 s each on 4 vCPUs (AMD EPYC).", "PBE0 single points without and with spin–orbit coupling, in the DFT code, 2 runs (33 to 36 atoms): 14 to 40 s each on 16 vCPUs (AMD EPYC).", "CCSD(T) in a triple-zeta basis, and MP2 in a quadruple-zeta one, in the DFT code, 3 runs (27 to 36 atoms): 54 to 93 s each on one H200.", "PBE0 single points without and with spin–orbit coupling, in the DFT code, 2 runs (3 to 9 atoms): 3 to 4 s each on 4 vCPUs (AMD EPYC).", "CCSD(T) in a triple-zeta basis, and MP2 in a quadruple-zeta one, in the DFT code (3 atoms): 7 s on 4 vCPUs (AMD EPYC).", "PBE0 single points without and with spin–orbit coupling, in the DFT code (27 atoms): 39 s on 8 vCPUs (AMD EPYC).", "CCSD(T) in a triple-zeta basis, and MP2 in a quadruple-zeta one, in the DFT code (9 atoms): 7 s on 8 vCPUs (AMD EPYC).", "search for the saddle point, with the learned potential OrbMol-v2 (36 atoms): 1,514 s on 4 vCPUs (AMD EPYC).", "PBE0-D3(BJ) saddle search and vibrations, in the DFT code (36 atoms): 400 s on 16 vCPUs (AMD EPYC)."]}